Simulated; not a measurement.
{"formula": "GdRh2Si2", "space_group": "I4/mmm", "property": "relaxed structure and ground state", "method": {"name": "PBE0", "program": "dft", "in_general": "The crystal is relaxed with density functional theory in a plane-wave PAW code, using PBE0, a hybrid functional with a quarter of exact exchange, with spin. DFT starts from a learned potential's guess (PET-MAD or PET-OMat) where that lies near the starting structure, and from the starting structure too where the guess goes far. A few collinear magnetic orders are tried wherever a moment survives, and the relaxation keeps the starting symmetry unless such an order lowers it. All this is at 0 K, for perfectly ordered crystals, without zero-point energy, spin–orbit coupling, a Hubbard U or long-range dispersion forces. Here r²SCAN relaxes each crystal first and searches its magnetic orders. PBE0 then relaxes it again on a coarser k-mesh, and its energy is corrected to the usual mesh by the change that r²SCAN shows between the two. In HSE06, where we tested it, that leaves an error of about 2 meV per atom in an insulator, and up to 20 in a metal. Where both functionals give a crystal no moments and a gap of over 0.15 eV, and r²SCAN shows that the coarser mesh displaces its structure, that is corrected in the same way."}, "notes": ["PBE0 began from r²SCAN's result, and ran on a coarser k-mesh. Its energy is corrected to the usual mesh by the change that r²SCAN shows between the two, which in a metal leaves it uncertain by 5 to 20 meV per atom."], "structure": {"cell": {"a": 4.038, "c": 9.983}, "sites": [["Gd", "2a", 0, 0, 0], ["Rh", "4d", 0, 0.5, 0.25], ["Si", "4e", 0, 0, 0.3758]], "relaxed_in": "PBE0", "starting_structure": "a calculated one from the Materials Project", "before_relaxation": {"space_group": "I4/mmm", "cell": {"a": 4.054, "c": 10.013}, "sites": [["Gd", "2a", 0, 0, 0], ["Rh", "4d", 0, 0.5, 0.25], ["Si", "4e", 0, 0, 0.3769]]}}, "values": {"volume_Å3_per_atom": 16.28, "density_g_per_cm3": 8.55, "formation_energy_eV_per_atom": -1.323, "band_gap_eV": 0.0, "magnetic_order": "antiferromagnetic", "net_spin_moment_μB_per_formula_unit": 0.0, "largest_atomic_spin_moment_μB": 7.17}, "notes_on_the_results": {"notes": ["Relaxed GdRh₂Si₂: space group I4/mmm, 5 atoms in the primitive cell, 16.28 Å³ per atom, 8.55 g/cm³", "Neighbours: Gd has 8 Si at 3.11 Å and 8 Rh at 3.21 Å. Rh has 4 Si at 2.38 Å, 4 Rh at 2.86 Å and 4 Gd at 3.21 Å. Si has 4 Rh at 2.38 Å, 1 Si at 2.48 Å and 4 Gd at 3.11 Å.", "Formation energy: −1.323 eV per atom, from ferromagnetic hcp Gd (space group P6_3/mmc), fcc Rh (space group Fm-3m) and Si (space group Fd-3m).", "Magnetism: undecided, since PBE0 can't rank its best parallel and opposed orders. The results here are for the one that is antiferromagnetic, with no net moment. Spins are parallel out to 5.71 Å, and opposed in all of the Gd–Gd pairs at 5.75 Å and in none at 8.08 Å. The spins form alternating (001) layers, 5.0 Å apart. The moments within atomic spheres, whose radii are about 0.4 of each atom's shortest bond and so grow with it, are Gd ±7.17 μB. r²SCAN searched the magnetic orders from four collinear starts, and its best with opposed spins was then relaxed in PBE0, as were parallel spins. In PBE0 it lies 28 meV per Gd below them, give or take 100 on these k-meshes, which is too little to rank them. The order that can't be ranked against this one has a net moment. In r²SCAN itself, the best order with opposed spins lies 34 meV per Gd below parallel spins.", "r²SCAN had relaxed the crystal to 16.43 Å³ per atom.", "Band gap (PBE0): none, so it is a metal."]}, "run_times": {"this_calculation": ["r²SCAN single point, 10 runs (spin-polarised): from 5 s (5 atoms, 392 k-points, light settings) to 10 s (10 atoms, 200 k-points, light settings) on 4 vCPUs (AMD EPYC), summing to 73 s.", "r²SCAN single point, 3 runs (10 atoms, spin-polarised): from 11 s (288 k-points, light settings) to 13 s (576 k-points) on 16 vCPUs, summing to 35 s.", "r²SCAN relaxation (5 atoms, 512 k-points, spin-polarised, 6 steps): 11 s on 4 vCPUs (AMD EPYC).", "r²SCAN relaxation (10 atoms, 576 k-points, spin-polarised, 4 steps): 19 s on 16 vCPUs (AMD EPYC).", "PBE0 single point, 4 runs (spin-polarised): from 48 s (5 atoms, 6×6×6 k-mesh) to 5.0 min (10 atoms, 108 k-points) on 16 vCPUs, summing to 11 min.", "PBEsol+U single point, 4 runs (spin-polarised): from 3 s to 6 s (both of those: 5 atoms, 32 k-points) on 4 vCPUs (AMD EPYC), summing to 18 s.", "PBEsol+U search for the lowest filling of the orbitals, 2 runs (spin-polarised, light settings): 2 s (5 atoms, 32 k-points) and 3 s (10 atoms, 16 k-points) on 4 vCPUs (AMD EPYC).", "PBE0 relaxation, 2 runs (spin-polarised, 5 steps): 2.9 min (5 atoms, 6×6×6 k-mesh) and 10 min (10 atoms, 108 k-points) on 16 vCPUs.", "Together these used 6.7 vCPU-hours."]}}